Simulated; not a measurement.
{"formula": "RbNaNiAs2", "space_group": "Cmcm", "property": "spin–orbit splittings at the band edges", "method": {"name": "r²SCAN with spin–orbit coupling", "program": "dft", "known_error": "In our tests on 11 semiconductors with no atom heavier than tellurium, r²SCAN's split-off energies were typically 5% under the measured ones (in Carrier and Wei, arXiv:cond-mat/0403409), while its gaps are usually too narrow, and its spin splittings have had only one test against measurement (Sakano et al., arXiv:1205.3005)."}, "notes": ["The bands, and so the gap, were made self-consistent with spin–orbit coupling, with no atom moved.", "The crystal has an inversion, which with time reversal keeps every level twofold, so no band's spins are split.", "Coordinates of k are in the reciprocal axes of the conventional cell."], "caution": "The crystal's structure or ground state is in some doubt; see the notes after the results.", "structure": {"cell": {"a": 6.769, "b": 12.556, "c": 5.686}, "sites": [["Rb", "4c", 0, 0.3928, 0.25], ["Na", "4c", 0, 0.7982, 0.25], ["Ni", "4a", 0, 0, 0], ["As", "8g", 0.1785, 0.1126, 0.25]], "relaxed_in": "r²SCAN", "starting_structure": "a calculated one, made by putting other elements into a structure from the Materials Project or the Crystallography Open Database and relaxing it with the learned potential PET-OMat"}, "values": {"r²SCAN_gap_without_the_coupling_eV": 0.4, "r²SCAN_gap_with_the_coupling_eV": 0.4, "valence_top_at": "zone-boundary point k = (0, 1, 0)", "conduction_bottom_at": "near k = (0.49, 0, 0)", "valence_spin_splitting_meV": 0, "valence_spin_splitting_coefficient_α_eV_Å": 0, "conduction_spin_splitting_meV": 0, "conduction_spin_splitting_coefficient_α_eV_Å": 0}, "ground_state": {"method": "r²SCAN", "program": "dft", "energy_above_hull_meV_per_atom": 0, "magnetic_order": "none"}, "notes_on_the_results": {"notes": ["Without the coupling, neither edge is a threefold level that lies clear of the other bands, so no split-off energy is given.", "The remaining notes are on the crystal's structure and ground state.", "In r²SCAN, a gap as narrow as this crystal's is often half the real one, or less."]}, "run_times": {"this_property": ["r²SCAN+SOC single point with band energies (10 atoms, 72 k-points, with a search for the band edges over many further k-points): 8 s on 16 vCPUs (AMD EPYC)."]}}